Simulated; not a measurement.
{"formula": "Cs2NaYCl6", "space_group": "Fm-3m", "property": "surface energy and band edges", "of": {"face": "(1 1 1)", "termination": "half a plane of Na, with CsCl3 at 1.55 Å beneath it as cut"}, "method": {"name": "r²SCAN+rVV10 on a slab, with HSE06 for the band edges that are marked so", "program": "dft", "known_error": "In our tests on ten faces, ionisation energies were on average 0.4 eV off in HSE06 and 0.8 in r²SCAN, and up to 1.1 and 1.7 too low (MgO), and seven faces' affinities 0.3 and 0.4 eV off on average, and up to 0.9 and 1.2; the surface energy is untested."}, "notes": ["The band edges are the crystal's own, and leave out the face's states in the gap.", "The cut leaves half of one plane on each side, and a face that ends in a whole plane can have very different values.", "The cut breaks 12.2 Cs–Cl (3.76 Å) and 6.1 Na–Cl (2.70 Å) bonds per nm², for the two new faces together.", "The slab is bare and stoichiometric. A learned potential (PET-OMat) chose its cut and starting positions, from which r²SCAN+rVV10 relaxed it, with its middle held. A reconstruction may have been missed.", "The remaining notes are on the crystal's structure and ground state.", "The gap of a halide in r²SCAN+rVV10 is typically 25 to 35% too narrow, by our tests."], "structure": {"cell": {"a": 10.64}, "sites": [["Cs", "8c", 0.25, 0.25, 0.25], ["Na", "4a", 0, 0, 0], ["Y", "4b", 0.5, 0.5, 0.5], ["Cl", "24e", 0.254, 0, 0]], "relaxed_in": "r²SCAN+rVV10", "starting_structure": "a measured one from the Crystallography Open Database", "slab": {"atoms": 80, "thickness_A": 24.6, "surface_cell": {"a": 7.52, "b": 13.03, "gamma": 90.0}}}, "values": {"surface_energy_J_per_m2": 0.32, "ionisation_energy_eV": 6.3, "electron_affinity_eV": 0.71, "ionisation_energy_hse06_eV": 6.88, "electron_affinity_hse06_eV": 0.37, "gap_at_face_eV": 5.43, "filled_surface_states_above_valence_top_eV": 0.17, "tensile_surface_stress_averaged_over_directions_N_per_m": 0.0, "outer_atoms_move_out_from_slab_middle_A": {"Na": -0.22}}, "ground_state": {"method": "r²SCAN+rVV10", "program": "dft", "energy_above_hull_meV_per_atom": 0, "magnetic_order": "none"}, "run_times": {"this_property": ["The learned potential PET-OMat, first guess at the structure, which DFT may not use (10 atoms): 8 s on 4 vCPUs (AMD EPYC).", "The learned potential PET-OMat, screening and relaxations of candidate slabs, 3 runs (at most 128 atoms): from 43 s (1 face) to 4.3 min (8 faces) on 16 vCPUs (AMD EPYC), summing to 7.5 min.", "r²SCAN+rVV10 relaxation in a fixed cell, 2 runs (30 atoms, cell with vacuum): 47 s (9 k-points, 6 steps) and 84 s (6 k-points, 5 steps) on 4 vCPUs (Intel Xeon 6975P-C).", "r²SCAN+rVV10 relaxation in a fixed cell, 4 runs (cell with vacuum): from 33 s (40 atoms, 9 k-points, 2 steps) to 84 s (80 atoms, 6 k-points, 4 steps) on 16 vCPUs (Intel Xeon), summing to 4.2 min.", "r²SCAN+rVV10 single point, 8 runs: from 5 s (10 atoms, 45 k-points) to 1.8 min (60 atoms, 6 k-points, cell with vacuum) on 4 vCPUs, summing to 5.6 min.", "r²SCAN+rVV10 single point, 4 runs (cell with vacuum): from 21 s (60 atoms, 2 k-points) to 50 s (80 atoms, 6 k-points) on 16 vCPUs (Intel Xeon), summing to 2.1 min.", "r²SCAN+rVV10 single point with band energies, 3 runs (cell with vacuum): from 48 s (40 atoms, 9 k-points, bands at 16 k-points) to 1.8 min (80 atoms, 6 k-points, bands at 14 k-points) on 16 vCPUs (Intel Xeon), summing to 3.5 min.", "r²SCAN+rVV10 single point with band energies, 2 runs (10 atoms, bands at 1 k-point): 6 s (16 k-points) and 6 s (3×3×3 k-mesh) on 4 vCPUs (Intel Xeon).", "HSE06 single point, 4 runs: from 4 s (10 atoms, 16 k-points) to 1.9 min (60 atoms, 2 k-points, cell with vacuum) on 16 vCPUs (Intel Xeon), summing to 4.5 min.", "Together these used 6.3 vCPU-hours.", "These runs were for 3 cuts of its faces together."]}}